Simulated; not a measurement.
{"formula": "Tl3Cd2I7", "space_group": "Pbam", "property": "band gap under pressure", "method": {"name": "r²SCAN+rVV10, from cells of slightly less and more volume with the shape and atoms relaxed, at 0 K", "program": "dft", "known_error": "In our tests of r²SCAN on nine mostly stiff crystals without moments, the gap's dE/d ln V was on average 1.0 eV from the measured one and its dE/dP 7 meV per GPa, though a soft crystal's error per GPa can be many times that."}, "notes": ["The slopes leave out spin–orbit coupling, which can change them.", "The remaining notes are on the crystal's structure and ground state.", "Without spin–orbit coupling, the gap in r²SCAN+rVV10 of a halide of Tl or Pb is typically about 10% too narrow.", "With spin–orbit coupling a gap in r²SCAN+rVV10 is usually too narrow, so it needn't be nearer the real one than the gap without."], "caution": "The crystal's structure or ground state is in some doubt; see the notes after the results.", "values": {"gap_slope_with_pressure_meV_per_GPa": -141, "gap_slope_with_log_volume_eV": 2.4, "least_direct_gap_slope_with_log_volume_eV": 1.34, "hydrostatic_bulk_modulus_GPa": 17.0}, "structure": {"cell": {"a": 13.508, "b": 14.867, "c": 4.533}, "sites": [["Tl", "2a", 0, 0, 0], ["Tl", "4g", 0.1129, 0.3546, 0], ["Cd", "4h", 0.2253, 0.6051, 0.5], ["I", "2d", 0, 0.5, 0.5], ["I", "4g", 0.1513, 0.6989, 0], ["I", "4h", 0.075, 0.1802, 0.5], ["I", "4h", 0.2011, 0.9306, 0.5]], "relaxed_in": "r²SCAN+rVV10", "starting_structure": "a calculated one from the Materials Project"}, "ground_state": {"method": "r²SCAN+rVV10", "program": "dft", "energy_above_hull_meV_per_atom": 12, "band_gap_eV": 1.97, "band_gap_with_spin_orbit_eV": 1.87, "magnetic_order": "none"}, "notes_on_the_results": {"notes": ["With 2% less and more volume (steps of 0.02 in ln V), and the shape and atoms relaxed, the pressure changes by +0.38 and −0.30 GPa, which is a bulk modulus of 17.0 GPa. Each 1% of volume changes a by 0.48%, b by 0.33% and c by 0.19%.", "The r²SCAN+rVV10 gap changes by −45 meV when squeezed and by +51 meV when stretched, so dE/d ln V is 2.40 eV and dE/dP is −141.3 meV per GPa.", "The least direct gap changes by −24 meV when squeezed and by +29 meV when stretched, so its dE/d ln V is 1.34 eV and its dE/dP is −78.8 meV per GPa.", "The remaining notes are on the crystal's structure and ground state.", "The ground state's band edges weren't searched for again with spin–orbit coupling, so its gap with that may be too wide."]}, "run_times": {"this_property": ["r²SCAN+rVV10 relaxation in a fixed cell, 8 runs (24 atoms, 60 k-points): from 46 s (1 step) to 1.9 min (6 steps) on 16 vCPUs (Intel Xeon), summing to 10 min.", "r²SCAN+rVV10 single point with band energies, 3 runs (24 atoms, 12 k-points, bands at 23 k-points): 10 to 71 s each on 16 vCPUs, summing to 2.5 min.", "Together these used 3.4 vCPU-hours."]}}